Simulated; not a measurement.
{"formula": "YV6Ge6", "space_group": "Immm", "property": "orbital make-up of the electronic states", "method": {"name": "r²SCAN, with Löwdin's projections of the states", "program": "our DFT code", "known_error": "In our tests on 61 crystals, our DFT code and VASP agreed within 0.05 eV on a centre and 1 point on a share nine times in ten, but another choice of orbitals often changes a share by 10 to 60% of itself, and typically moves a centre by 0.1 eV, or by 0.3 for an early metal's d and 0.7 for a metal's p."}, "notes": ["Our DFT code projects the states on free atoms' orbitals, made orthogonal by Löwdin's method, and our own script averages over energy, so counts and shares are approximate.", "A shell's centre is the mean energy of the middle 80% of its filled states, over all its element's atoms, and its marks are the means around their 10% and 90% points. Its count includes its share of the bonds, so a formally empty shell has one too.", "Energies are from the Fermi level, and states are counted down to −17 eV. A shell may have gaps between its marks, so its centre is a mean and needn't be a level. Weight in a distant band can pull a mark far out, and the centre too.", "Densities of states are of both spins, and are converged to about 5%, except beside narrow peaks and in dips. Those at the Fermi level are averaged over about 0.1 eV, so beside a steep edge they take in its tail.", "The rest of the states lies in shells that aren't named, such as most elements' outer s, or in no orbital, as between the atoms. Most metals' empty p shells aren't projected on, so their neighbours' counts and shares take in part of that weight.", "The d shell of Y is wide enough to take in part of the neighbours' states, so its weight in the filled states and at the Fermi level can be too high."], "values": {"filled_shells": {"Y 4d": {"electrons_per_atom": 2.4, "centre_eV": -2.65, "lower_mark_eV": -8.3, "upper_mark_eV": -0.5}, "V 3d": {"electrons_per_atom": 4.0, "centre_eV": -1.57, "lower_mark_eV": -4.3, "upper_mark_eV": -0.4}, "Ge 4s": {"electrons_per_atom": 1.4, "centre_eV": -8.7, "lower_mark_eV": -10.8, "upper_mark_eV": -4.9}, "Ge 4p": {"electrons_per_atom": 2.9, "centre_eV": -3.01, "lower_mark_eV": -6.4, "upper_mark_eV": -0.9}}, "states_at_the_fermi_level_per_eV_per_atom": 0.32, "mean_states_per_eV_per_atom_in_ranges_from_the_fermi_level": {"−1.5 to 0 eV": 0.95, "−0.3 to 0 eV": 0.55, "0 to 0.3 eV": 0.26, "0 to 1.5 eV": 0.58}, "shares_at_the_fermi_level_percent": {"V 3d": 83, "Ge 4p": 10, "Y 4d": 2, "Ge 4s": 1, "the rest": 3}, "states_at_the_fermi_level_per_eV_per_atom_of_its_element": {"Y 4d": 0.1, "V 3d": 0.58, "Ge 4s": 0.007, "Ge 4p": 0.073}}, "structure": {"cell": {"a": 5.228, "b": 8.422, "c": 9.05}, "sites": [["Y", "2a", 0, 0, 0], ["V", "4h", 0, 0.2459, 0.5], ["V", "8k", 0.25, 0.25, 0.25], ["Ge", "4g", 0, 0.3425, 0], ["Ge", "4i", 0, 0, 0.3333], ["Ge", "4j", 0.5, 0, 0.1646]], "relaxed_in": "r²SCAN", "starting_structure": "a calculated one from the Alexandria database"}, "ground_state": {"method": "r²SCAN", "program": "our DFT code", "energy_above_hull_meV_per_atom": 7, "magnetic_order": "none"}, "notes_on_the_results": {"notes": ["Within 1.5 eV of the Fermi level the density of states, per eV and atom and averaged over about 0.1 eV, is highest (1.59) at −0.95 eV. It stays above half of that from −2.08 to −0.58 eV, which reaches beyond those 1.5 eV. Within 1.5 eV of the Fermi level it is lowest (0.24) at +0.15 eV.", "The remaining notes are on the crystal's structure and ground state.", "Another structure of this formula, one built by analogy with a form of YMn₆Ge₆, in space group P6/mmm, lies 7 meV per atom below the crystal."]}, "run_times": {"this_property": ["Our DFT code, r²SCAN single point with density of states (13 atoms, 8×8×8 k-mesh, 15×15×15 k-mesh for the density of states): 58 s on 16 vCPUs (AMD EPYC)."]}}